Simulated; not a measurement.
{"formula": "AgMg(CO3)2", "space_group": "P-1", "property": "effective masses", "method": {"name": "r²SCAN without spin–orbit coupling or phonons, as the bare bands' conductivity masses, averaged over each edge's carriers at 300 K", "program": "The DFT code and BoltzTraP2 26.3.1", "known_error": "We have no test on magnets or on bands as narrow as its electrons' and holes', whose masses depend strongly on the functional, and whose real carriers often hop as small polarons."}, "notes": ["A carrier's mass is the harmonic mean over directions.", "The distance to the next band is the least at one k-point, among the states within 0.1 eV of the edge.", "The moments are held in their order, which a real crystal may have lost at 300 K. Another order, even of nearly the same energy, can halve or double a heavy mass.", "Values are capped at 50 mₑ. A heavier mass is only rough, and the interpolation's noise can make it far too light.", "The remaining notes are on the crystal's structure and ground state.", "r²SCAN can choose the wrong magnetic order, or give one to a crystal that really has none."], "caution": "Some of these results are doubtful; see the notes after them.", "structure": {"cell": {"a": 4.727, "b": 4.796, "c": 5.708, "alpha": 88.63, "beta": 67.77, "gamma": 61.79}, "sites": [["Ag", "1a", 0, 0, 0], ["Mg", "1g", 0, 0.5, 0.5], ["C", "2i", 0.4693, 0.7799, 0.2659], ["O", "2i", 0.2317, 0.0572, 0.2528], ["O", "2i", 0.2439, 0.2466, 0.7366], ["O", "2i", 0.427, 0.5388, 0.2792]], "relaxed_in": "r²SCAN", "starting_structure": "a calculated one from the Alexandria database"}, "values": {"electron_mass_mₑ": 9.6, "electron_masses_by_direction_mₑ": {"at 5° from a": 4.2, "at 5° from [01−1]": 14, "at 13° from [1−1−1]": "over 50"}, "electron_density_of_states_mass_mₑ": 16, "effective_density_of_conduction_states_at_300_K_per_cm3": 1.5e+21, "distance_to_the_next_conduction_band_of_its_spin_eV": 4.13, "hole_mass_mₑ": 3.9, "hole_masses_by_direction_mₑ": {"at 2° from a": 1.6, "at 27° from [01−1]": 9.0, "at 18° from the normal to the ab plane": 44}, "hole_density_of_states_mass_mₑ": 5.9, "effective_density_of_valence_states_at_300_K_per_cm3": 3.6e+20, "distance_to_the_next_valence_band_of_its_spin_eV": 0.26}, "ground_state": {"method": "r²SCAN", "program": "dft", "energy_above_hull_meV_per_atom": 7, "magnetic_order": "antiferromagnetic"}, "notes_on_the_results": {"notes": ["Electrons: 4.23 mₑ at 5° from a, 13.5 at 5° from [01−1] and 770 at 13° from [1−1−1], with a harmonic mean of 9.62. Their density-of-states mass, with all bands and valleys, is 15.5 mₑ. At the edge's own wavevector, the next band of its spin lies 4.71 eV higher. Among the states within 0.1 eV of the edge, that vertical distance falls to about 4.13 eV.", "The gap of these bands, 0.66 eV, is well under HSE06's, 1.99, so their edges may be other states than the real ones, or have other shapes.", "The magnetic cell is twice as large as the crystal's primitive cell. That folds the bands, so the next band can be the same one, brought from another wavevector.", "The remaining notes are on the crystal's structure and ground state.", "The crystal's relaxation began in space group R-3 with 10 atoms in the primitive cell, and didn't keep that symmetry.", "Without a U, the gap in r²SCAN of a compound with moments on an open d shell can be several times too narrow."]}, "run_times": {"this_property": ["r²SCAN single point with band energies, 6 runs (20 atoms, 192 k-points, spin-polarised): from 14 s (bands at 1 k-point) to 38 s (bands at 320 k-points) on 16 vCPUs (AMD EPYC), summing to 2.8 min.", "BoltzTraP2, band interpolation and Boltzmann transport (20 atoms, 8 bands, 435 irreducible k-points): 10 s on 4 vCPUs (AMD EPYC).", "Together these used 45 vCPU-minutes."]}}